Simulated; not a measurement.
{"material": "amorphous Si₆₀Al₄₀ oxynitride with 31% N", "nominal_atomic_percent": {"Al": 15.63, "N": 18.88, "O": 42.03, "Si": 23.45}, "how_its_cells_were_made": "The learned potential PET-MAD-S 1.6 cooled 6 melts of about 99 atoms (starting temperature 3900 to 4300 K) at 86 to 95 K/ps, with its pressure corrected to DFT's, to 45% of their starting temperature, and then to 300 K in a few ps. VASP, in r²SCAN+rVV10 without spin, then relaxed each glass's atoms and volume at 0 K. Springs kept the hot anions from pairing. So fast a quench leaves more disorder than a real glass has, and the composition may really crystallise or unmix.", "cell": "Number 1 of 6. One cell's values scatter about the glass's.", "atoms_in_the_cell": {"Al": 15, "N": 19, "O": 42, "Si": 24}, "structure": {"method": "A learned potential's quench, last relaxed in r²SCAN+rVV10 by our DFT code.", "cubic_cell_side_angstrom": 10.586, "positions_angstrom": {"Al": [[8.5, 0.1, 0.96], [10.0, 2.64, 2.11], [4.91, 10.4, 1.85], [8.08, 0.96, 5.75], [8.0, 6.3, 7.67], [0.62, 4.5, 0.11], [6.77, 1.85, 2.7], [2.1, 1.15, 3.36], [5.83, 2.45, 5.34], [5.25, 4.63, 4.12], [2.5, 8.99, 3.15], [7.96, 10.57, 8.82], [8.36, 9.05, 6.39], [5.58, 7.88, 7.77], [3.78, 7.59, 5.76]], "N": [[5.71, 7.76, 9.58], [6.83, 10.0, 5.58], [5.15, 4.04, 5.79], [3.47, 4.99, 2.86], [4.08, 9.49, 0.51], [4.48, 9.13, 6.89], [2.21, 7.95, 6.73], [9.85, 9.93, 1.91], [1.37, 0.21, 0.22], [3.51, 7.71, 3.93], [4.71, 1.15, 6.02], [8.39, 6.93, 9.43], [0.27, 4.29, 2.45], [4.93, 6.56, 6.73], [5.39, 3.0, 3.19], [8.93, 10.43, 4.44], [2.57, 2.69, 2.48], [10.41, 6.1, 0.7], [5.79, 6.13, 3.32]], "O": [[4.35, 7.06, 1.34], [9.71, 8.17, 5.84], [2.33, 4.58, 10.38], [7.1, 2.24, 6.75], [7.6, 8.1, 3.7], [2.24, 5.44, 7.82], [0.2, 1.52, 3.21], [10.25, 6.63, 3.74], [9.25, 0.71, 10.01], [10.34, 8.64, 10.32], [2.69, 9.46, 9.0], [0.56, 1.85, 8.64], [0.56, 6.01, 6.09], [0.08, 2.65, 0.47], [0.05, 3.19, 6.53], [3.26, 6.94, 9.64], [7.12, 7.59, 1.29], [7.31, 7.93, 7.28], [1.73, 4.27, 4.73], [6.55, 10.41, 2.77], [8.36, 1.8, 1.82], [2.08, 1.79, 5.06], [8.63, 5.84, 6.09], [1.64, 8.51, 1.72], [6.84, 4.74, 7.83], [2.31, 0.17, 6.92], [0.29, 7.01, 8.55], [1.23, 10.07, 3.86], [6.26, 2.53, 9.31], [2.66, 2.86, 7.03], [8.33, 5.65, 2.52], [4.44, 4.62, 8.62], [8.81, 10.58, 7.26], [6.32, 10.57, 8.13], [7.63, 9.57, 10.34], [3.49, 10.58, 2.95], [0.0, 4.43, 9.03], [8.73, 2.89, 8.45], [5.73, 1.23, 1.03], [3.8, 1.3, 9.83], [4.62, 3.46, 0.62], [7.31, 1.95, 4.42]], "Si": [[10.02, 7.08, 9.93], [1.31, 6.68, 7.34], [3.0, 10.47, 10.21], [4.21, 6.6, 2.85], [9.87, 6.65, 5.36], [9.98, 5.8, 2.33], [7.23, 7.87, 10.28], [7.43, 9.67, 4.01], [0.55, 9.37, 0.92], [10.31, 3.17, 8.14], [10.27, 10.51, 3.44], [3.09, 5.36, 9.2], [1.55, 3.21, 5.89], [0.24, 1.3, 10.11], [5.56, 10.41, 6.68], [7.19, 3.13, 8.11], [4.3, 7.85, 10.53], [2.83, 9.31, 7.42], [1.9, 4.14, 3.11], [5.08, 2.15, 10.39], [5.15, 5.0, 7.16], [7.2, 6.82, 2.72], [3.11, 1.43, 6.36], [4.07, 3.44, 2.17]]}}, "density": {"method": "The volume that VASP's r²SCAN+rVV10 gave after the learned potential's quench.", "known_error": "It was 4% from the measured density (root mean square) in 45 oxide glasses and dense films.", "g_per_cm3": 2.82}, "thermal_conductivity": {"method": "Calculated by the harmonic theory of Allen and Feldman, in r²SCAN+rVV10 without spin, by our plane-wave PAW DFT code. That relaxed the cell's atoms again at its volume, to 0.003 eV/Å, and found its force constants by perturbation theory, at 500 eV and Γ. They were interpolated to 4×4×4 wavevectors, with the long-ranged forces of the Born charges. A mode's diffusivity sums its couplings to the others by the heat flux, and we gave that sum's delta function a Gaussian's standard deviation of 1.6 meV, which is four spacings of the lower half of the modes. The modes have Bose–Einstein statistics, and the structure is frozen at every temperature. Anharmonicity, the long free paths of sound waves, any electrons' heat and a film's interfaces are left out.", "known_error": "It usually reads low, and it failed its check on films. For about 55 bulk oxide glasses at room temperature, it gave a median 0.8 of the measured value, and 0.65 to 1.1 for eight in ten. About a quarter of those were measured as diffusivities, which we multiplied by our own heat capacities. For 19 oxide and nitride films the median was 0.8 too, but that range was 0.5 to 1.6, and it predicted the changes between one laboratory's films no better than assuming none. In–Zn and In–Ga–Zn oxides read 0.45 to 0.75, and no oxide of Hf or Zr could be checked. Other temperatures are nearly unchecked, and the cold values can be much lower still, as Si₃N₄'s was at 100 K.", "at_300_k_w_per_m_k": 1.23, "along_x_y_and_z_at_300_k_w_per_m_k": [1.26, 1.13, 1.29], "by_temperature_w_per_m_k": {"100 K": 0.494, "150 K": 0.762, "200 K": 0.964, "250 K": 1.11, "300 K": 1.23, "400 K": 1.38, "500 K": 1.47, "600 K": 1.53}}, "dielectric_response": {"method": "Perturbation theory in r²SCAN+rVV10 by our DFT code, on a shifted 2×2×2 mesh, with the ions' part from the harmonic modes at Γ. One soft mode can dominate that part in a cell.", "known_error": "These weren't themselves checked against measurements. In 356 oxide cells both constants were a median 2% above those of a method in VASP, whose static constant erred by about 25% against measured oxides. That one was 1.6 to 1.8 times too high for five of nine films with much La or Zr, and only 0.4 to 0.6 of the four highest measured constants, those of Nb₂O₅, SrTa₂O₆, LaLuO₃ and a bismuth borate.", "electronic_dielectric_constant": 2.97, "static_dielectric_constant": 6.66, "mean_born_charges_e": {"Al": 2.7, "N": -2.18, "O": -1.83, "Si": 3.25}}, "run_times": ["r²SCAN+rVV10 relaxation, perturbation theory with a field and Allen–Feldman sums in our DFT code (100 atoms): 390 s on 16 vCPUs (AMD EPYC)."]}